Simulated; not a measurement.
{"formula": "Y3SnSe2", "space_group": "Immm", "property": "orbital make-up of the electronic states", "method": {"name": "r²SCAN+rVV10, with Löwdin's projections of the states", "program": "our DFT code", "known_error": "In our tests on 61 crystals, our DFT code and VASP agreed within 0.05 eV on a centre and 1 point on a share nine times in ten, but another choice of orbitals often changes a share by 10 to 60% of itself, and typically moves a centre by 0.1 eV, or by 0.3 for an early metal's d and 0.7 for a metal's p."}, "notes": ["Our DFT code projects the states on free atoms' orbitals, made orthogonal by Löwdin's method, and our own script averages over energy, so counts and shares are approximate.", "A shell's centre is the mean energy of the middle 80% of its filled states, over all its element's atoms, and its marks are the means around their 10% and 90% points. Its count includes its share of the bonds, so a formally empty shell has one too.", "Energies are from the Fermi level, and states are counted down to −17 eV. A shell may have gaps between its marks, so its centre is a mean and needn't be a level. Weight in a distant band can pull a mark far out, and the centre too.", "Densities of states are of both spins, and are converged to about 5%, except beside narrow peaks and in dips. Those at the Fermi level are averaged over about 0.1 eV, so beside a steep edge they take in its tail.", "The rest of the states lies in shells that aren't named, such as most elements' outer s, or in no orbital, as between the atoms. Most metals' empty p shells aren't projected on, so their neighbours' counts and shares take in part of that weight.", "The d shell of Y is wide enough to take in part of the neighbours' states, so its weight in the filled states and at the Fermi level can be too high.", "These states are calculated without spin–orbit coupling, which would split Se 4p and Sn 5p."], "values": {"filled_shells": {"Y 4d": {"electrons_per_atom": 2.0, "centre_eV": null, "lower_mark_eV": null, "upper_mark_eV": -0.7}, "Sn 5s": {"electrons_per_atom": 1.3, "centre_eV": -7.73, "lower_mark_eV": -8.2, "upper_mark_eV": -6.0}, "Sn 5p": {"electrons_per_atom": 3.2, "centre_eV": -2.01, "lower_mark_eV": -3.8, "upper_mark_eV": -1.1}, "Se 4p": {"electrons_per_atom": 4.6, "centre_eV": -4.86, "lower_mark_eV": -5.7, "upper_mark_eV": -3.9}}, "states_at_the_fermi_level_per_eV_per_atom": 0.29, "mean_states_per_eV_per_atom_in_ranges_from_the_fermi_level": {"−1.5 to 0 eV": 0.23, "−0.3 to 0 eV": 0.25, "0 to 0.3 eV": 0.33, "0 to 1.5 eV": 0.54}, "shares_at_the_fermi_level_percent": {"Y 4d": 79, "Sn 5p": 9, "Se 4p": 6, "the rest": 6}, "states_at_the_fermi_level_per_eV_per_atom_of_its_element": {"Y 4d": 0.46, "Sn 5s": 0.004, "Sn 5p": 0.16, "Se 4p": 0.056}}, "structure": {"cell": {"a": 4.195, "b": 5.914, "c": 12.518}, "sites": [["Y", "2a", 0, 0, 0], ["Y", "4i", 0, 0, 0.33], ["Sn", "2d", 0.5, 0, 0.5], ["Se", "4j", 0.5, 0, 0.1659]], "relaxed_in": "r²SCAN+rVV10", "starting_structure": "a calculated one from the Alexandria database"}, "ground_state": {"method": "r²SCAN+rVV10", "program": "our DFT code", "energy_above_hull_meV_per_atom": 0, "magnetic_order": "none"}, "notes_on_the_results": {"notes": ["Part of Y 4d lies far down, among the s bands, which pull its lower mark down to −8.9 eV, and can pull its centre too, which comes out at −3.33 eV, so neither is given as a value.", "Within 1.5 eV of the Fermi level the density of states, per eV and atom and averaged over about 0.1 eV, is highest (0.88) at the upper end of that range. Within 1.5 eV of the Fermi level it is lowest (0.16) at −0.80 eV."]}, "run_times": {"this_property": ["Our DFT code, r²SCAN+rVV10 single point with density of states (6 atoms, 9×9×9 k-mesh, 17×17×17 k-mesh for the density of states): 23 s on 16 vCPUs (AMD EPYC)."]}}